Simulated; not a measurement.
{"formula": "RbCuO", "space_group": "I4/mmm", "property": "effective masses", "method": {"name": "r²SCAN without spin–orbit coupling or phonons, as the bare bands' conductivity masses, averaged over each edge's carriers at 300 K", "program": "The DFT code and BoltzTraP2 26.3.1"}, "notes": ["A carrier's mass is the harmonic mean over directions.", "The distance to the next band is the least at one k-point, among the states within 0.1 eV of the edge.", "Values are capped at 50 mₑ. A heavier mass is only rough, and the interpolation's noise can make it far too light.", "Coordinates of k are in the reciprocal axes of the conventional cell.", "The remaining notes are on the crystal's structure and ground state.", "r²SCAN puts Cu's and Ag's filled d levels too high, so such a compound's gap is typically 0.8 to 1.5 eV too narrow, and can close."], "caution": "Some of these results are doubtful; see the notes after them.", "values": {"electron_mass_mₑ": 0.55, "electron_masses_by_direction_mₑ": {"in the ab plane": 0.4, "along c": 2.6}, "electron_density_of_states_mass_mₑ": 0.68, "effective_density_of_conduction_states_at_300_K_per_cm3": 1.4e+19, "conduction_bottom_at": "Γ", "distance_to_the_next_conduction_band_eV": 0.58, "hole_mass_mₑ": 8.2, "hole_masses_by_direction_mₑ": {"in the ab plane": "over 50", "along c": 2.8}, "hole_density_of_states_mass_mₑ": 13, "effective_density_of_valence_states_at_300_K_per_cm3": 1.2e+21, "valence_top_at": "zone-boundary point k = (1, 0, 0)", "distance_to_the_next_valence_band_eV": 0.32}, "structure": {"cell": {"a": 9.477, "c": 5.822}, "sites": [["Rb", "8i", 0.3047, 0, 0], ["Cu", "8h", 0.3645, 0.3645, 0], ["O", "8j", 0.2286, 0.5, 0]], "relaxed_in": "r²SCAN", "starting_structure": "a calculated one from the Materials Project"}, "ground_state": {"method": "r²SCAN", "program": "dft", "energy_above_hull_meV_per_atom": 0, "magnetic_order": "none"}, "notes_on_the_results": {"notes": ["Holes, whose edge lies at the zone-boundary point k = (1, 0, 0): 270 mₑ in the ab plane and 2.80 along c, with a harmonic mean of 8.22. Their density-of-states mass, with all bands and valleys, is 13.0 mₑ. At the edge's own wavevector, the next band lies 0.45 eV lower. Among the states within 0.1 eV of the edge, that vertical distance falls to about 0.32 eV.", "The gap of these bands, 1.49 eV, is well under HSE06's with spin–orbit coupling, 2.75, so their edges may be other states than the real ones, or have other shapes.", "The remaining notes are on the crystal's structure and ground state.", "The crystal's relaxation began in space group I-4m2 with 12 atoms in the primitive cell, and ended within 0.03 Å of the higher symmetry of space group I4/mmm."], "on_the_method": {"known_error": "We have no test on bands as narrow as its holes', whose masses depend strongly on the functional, and whose real carriers often hop as small polarons."}}, "run_times": {"this_property": ["r²SCAN single point with band energies, 2 runs (12 atoms, 32 k-points): 15 s (bands at 29 k-points) and 24 s (bands at 51 k-points) on 4 vCPUs (AMD EPYC).", "r²SCAN single point with band energies, 4 runs (12 atoms, 32 k-points): from 12 s (bands at 92 k-points) to 26 s (bands at 320 k-points) on 16 vCPUs (AMD EPYC), summing to 81 s.", "BoltzTraP2, band interpolation and Boltzmann transport (12 atoms, 5 bands, 278 irreducible k-points): 9 s on 4 vCPUs (AMD EPYC).", "Together these used 25 vCPU-minutes."]}}